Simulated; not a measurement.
{"defect": "Ge in place of Si", "place": "2.4 Å into the amorphous SiO₂ from interface 2, amorphous InGaZnO₄ over amorphous SiO₂", "stack": "amorphous SiO₂ on amorphous InGaZnO₄", "series": ["Ge on the Si site of amorphous SiO₂ in a stack of amorphous SiO₂ on amorphous InGaZnO₄, by its depth at interface 2, amorphous InGaZnO₄ over amorphous SiO₂"], "model": "The clean cell has 245 atoms and is 11.0 × 11.0 Å in the plane. It repeats 14 Å of amorphous InGaZnO₄ and 12 Å of amorphous SiO₂, with no vacuum. The periodic stack has 14 Å of amorphous InGaZnO₄ and 12 Å of amorphous SiO₂, with two abrupt interfaces and no hydrogen. Both glasses were melted and quenched together, with walls to keep their cations from mixing, on the learned potential NEP89, and then annealed on the learned potential PET-MAD, while a restraint kept the layers from polarising along the normal. This one was chosen from 8 that r²SCAN relaxed, by their energies, gaps, built-in fields and odd coordinations. r²SCAN aged it by keeping whichever of 644 local disturbances lowered it, and relaxed its atoms and its period at a fixed area. The disorder of so small a cell leaves a built-in field of about 0.6 V/nm in the amorphous SiO₂, in r²SCAN. It is one model of many possible local structures.", "method": "Plane-wave PAW DFT in our DFT code, with waves that fade out about a cutoff of 510 eV and end at 561, the one k-point (¼, ¼, ¼) and 0.01 eV of Gaussian smearing. The meta-GGA r²SCAN and the screened hybrid HSE06 each relaxed all the atoms, at a fixed lattice. The learned potential PET-MAD, which knows no charge, relaxed 48 starts near this site and proposed 10 forms. Rough neutral single points, and then the relaxed states' orbitals, suggested which charges could be stable with the Fermi level between about -1.0 and 4.2 eV on HSE06's scale below. No charge past ±4 was tried, nor past ±2 in a cell that differs from the clean one only by an O atom or an added H. r²SCAN relaxed the likeliest forms, and some that were built by rule, with the charge +4, +3, +2, +1, 0 or −1. In each charge that it held, it also relaxed any new form among the lowest two that another learned potential found from those forms and 32 or more distortions. That search had two rounds, whose starts and forms are counted together, repeats included. The second had more and other distortions, and handed up to twice as many forms to r²SCAN. HSE06 relaxed the lowest of them and further starts, with the charge 0 or −1. Each charge's lowest state was then solved again, in every functional, with a free spin and a search for lower electronic states. A charge counts only if it stays at the defect. Its periodic images are removed by this study's own solution of Komsa and Pasquarello's model, with a Gaussian charge and a fitted dipole between layers of calculated permittivity, lined up at the far atoms. As a check, HSE06 relaxed each state again in a cell of twice the area, without that search. A layer's band edges are calculated apart, in the same functional on a k-mesh, and lined up by the potential at its inner atoms. They are the bulk material's, and lack a thin layer's confinement, though a monolayer's are those of the lone sheet. A crystal's have r²SCAN's shift from spin–orbit coupling, which nothing else has, and a glass's lie in the tails of its bands. No energy has vibrations or temperature.", "known_errors": "Against 10 measured levels of dangling bonds at Si and SiC under SiO₂, HSE06 was 0.58 eV off on average (28% of the gap). That failed our check, as it did no better between like cases than predicting no change. On Si its +1/0 levels were on average 0.31 eV too low (28%), and its 0/−1 levels 0.13 eV too high (12%). On SiC those of a C adatom over a second-layer C, which may not be the measured centre, were 2.01 eV too high (62%). Against 46 measured levels of main-group defects in bulk crystals, placed in the middle of such stacks' channels, HSE06 gave a value for 43, and was 0.13 eV off on average (7% of the gap). That missed our marks, but beat predicting no change between like cases. Against 24 measured levels of transition metals placed likewise, HSE06 was 0.18 eV off on average (13% of the gap). That passed our check. Against 9 measured levels in insulators, which are less surely assigned, HSE06 gave a value for 7, and was 0.54 eV off on average (8% of the insulator's calculated gap), mostly too low. That missed our marks, but beat predicting no change between like cases. Against 36 measured valence offsets at insulators, HSE06 was 0.73 eV off on average (36% of their size), mostly too low. That missed our marks, but beat predicting no change between like cases. HSE06's isotropic hyperfine couplings were a median of 22% from 9 measured ones. That missed our marks, but beat predicting no change between like cases. This stack's HSE06 barrier for holes from amorphous InGaZnO₄ into amorphous SiO₂, as a mean over its interfaces, is 0.81 eV (51%) under one laboratory's measurement. A 4×4 k-mesh moved r²SCAN's formation energies of seven defects by up to 0.03 eV (about 1%) in a stack on Si that is 12 Å wide, and a Si vacancy's by 0.18 eV (about 5%) in one of 11 Å. The search for forms had one round unless the method says two, and it can miss a lower one, above all in a glass. After one round, a harder search put some charge over 0.1 eV lower in r²SCAN in 18 of 70 random defects, by 0.55 eV on average (19% of those formation energies) and up to 1.3. After two, a third round did so in 8 of 50 others, by 0.47 eV on average (23% of those formation energies) and up to 1.0. A state with fewer than two unpaired electrons had our DFT code's light search for lower electronic states, and its standard one lowered none of 180 such states. In 139 defects, VASP's r²SCAN levels on the same structures differed by 0.02 eV on average (0.8% of the first layer's HSE06 gap).", "notes": ["None of the other charges that were tried gave HSE06 a deep level in that range. This cell can't show a shallow level.", "The defect may have further levels in its own layer's wider gap, since a charge whose orbital lies in the bands of amorphous InGaZnO₄ can't be kept on it here."], "conventions": "Edges, levels and orbitals count from each functional's own valence edge of amorphous InGaZnO₄, where that layer comes nearest to the defect. A formation energy has the Fermi level there, and exchanges atoms with Ge and Si. A solid element has its r²SCAN structure, a dense k-mesh, and no spin unless it's Cr, Mn, Fe, Co or Ni. Atoms keep their numbers in the clean stack. The near atoms' places count from the defect's centre, with z across the layers. Each is at its periodic image nearest that, so a bond may cross the cell's edge. An IAO charge is an atom's charge in our DFT code's intrinsic atomic orbitals.", "the_site_in_the_clean_stack_in_HSE06": {"atoms": [{"atom": "Si160", "bonds_angstrom": ["O 1.601", "O 1.628", "O 1.628", "O 1.634"], "bond_angles_degrees": [103.8, 104.5, 109.8, 111.0, 113.0, 114.8], "iao_charge": 1.82}]}, "band_edges_eV": {"HSE06": {"amorphous InGaZnO₄": {"valence": 0.0, "conduction": 2.62}, "amorphous SiO₂": {"valence": -1.0, "conduction": 6.48}}, "HISS": {"amorphous InGaZnO₄": {"valence": 0.0, "conduction": 3.55}, "amorphous SiO₂": {"valence": -1.15, "conduction": 7.4}}, "TASK": {"amorphous InGaZnO₄": {"valence": 0.0, "conduction": 2.47}, "amorphous SiO₂": {"valence": -1.21, "conduction": 7.29}}, "r²SCAN": {"amorphous InGaZnO₄": {"valence": 0.0, "conduction": 1.51}, "amorphous SiO₂": {"valence": -1.0, "conduction": 5.37}}}, "lowest held charges as the Fermi level rises through the gap of amorphous InGaZnO₄": {"HSE06": ["0"], "HISS": ["0"], "TASK": ["0"], "r²SCAN": ["0"]}, "charge_states": [{"charge": "0", "formation_energy_eV": {"HSE06": 3.67, "HISS": 3.86, "r²SCAN": 3.75}, "in_HSE06": {"net_spin_moment_mu_B": 0, "atoms": [{"atom": "Ge246", "bonds_angstrom": {"O126": 1.71, "O217": 1.734, "O124": 1.737, "O120": 1.748}, "bond_angles_degrees": [102.1, 103.1, 107.8, 114.2, 114.7, 115.2], "iao_charge": 1.7}], "new_bonds_angstrom": {"O120–Ge246": 1.75, "O124–Ge246": 1.74, "O126–Ge246": 1.71, "O217–Ge246": 1.73}, "largest_move_of_a_host_atom_angstrom": {"within 5 Å": 0.15, "beyond": 0.05}, "included_correction_for_periodic_images_eV": 0.0, "near_atoms_angstrom": {"Ge246": [0.0, 0.0, 0.0], "O126": [-1.1, -0.44, -1.24], "O217": [0.07, -1.45, 0.96], "O124": [-0.66, 1.37, 0.83], "O120": [1.55, 0.58, -0.55], "Si173": [-1.17, -0.52, -2.84], "Si170": [-0.2, 2.54, 1.85], "Si145": [2.13, 1.38, -1.87], "Si152": [-0.73, -2.73, 1.57], "O71": [-3.06, -0.12, 1.28], "O110": [2.03, -2.03, -1.85], "O180": [1.35, 2.21, 2.3], "O91": [1.13, 2.62, -2.18], "O84": [0.2, -1.06, -3.46], "O99": [-2.23, -2.7, 0.97], "O132": [2.86, -2.16, 0.64], "O90": [1.71, -1.29, 3.02]}}, "change of HSE06's formation energy in a cell of twice the area, eV": -0.01, "higher_forms_without_the_electronic_search": {"r²SCAN": [{"eV_higher": 0.31, "net_spin_moment_mu_B": 0, "new_bonds_angstrom": {"In23–O185": 2.3, "In34–O120": 2.08, "Zn42–O204": 2.07, "O71–Ge246": 1.76, "O124–Ge246": 1.72, "O126–Ge246": 1.7, "O217–Ge246": 1.75}, "broken_bonds_angstrom": {"In21–O71": 2.98, "In34–O103": 3.08, "In34–O185": 3.32, "Zn42–O71": 3.56}}]}}], "to_add_to_HSE06's_formation_energies_eV": {"with Si from amorphous SiO₂ that is in equilibrium with the element O": -8.58}, "charges_tried_and_not_held": {"HSE06": {"−1": "an electron lay in the stack's own empty states, wholly or in part"}, "r²SCAN": {"+4": "a hole lay in the stack's own filled states, wholly or in part", "+3": "a hole lay in the stack's own filled states, wholly or in part", "+2": "a hole lay in the stack's own filled states, wholly or in part", "+1": "the charge or a change of bonds went elsewhere in the stack", "−1": "an electron lay in the stack's own empty states, wholly or in part"}}, "agreement_of_the_functionals": {"formation_energies_of_one_sign": "1 of 1"}, "run_times": ["r²SCAN relaxation in our DFT code (245 atoms): 102 s on 16 vCPUs (AMD EPYC).", "search of the defect's forms with the learned potential PET-MAD, 2 runs (245 atoms): 162 to 209 s each on 16 vCPUs (Intel Xeon).", "r²SCAN single point with a search for lower states in our DFT code (245 atoms): 126 s on 16 vCPUs (AMD EPYC).", "r²SCAN rough single points on the proposed forms in our DFT code, 2 runs (245 atoms): 38 to 135 s each on 16 vCPUs (AMD EPYC 9755).", "r²SCAN relaxation in our DFT code, 11 runs (245 atoms): 12 to 50 s each on one H100.", "relaxations with a learned potential, and not DFT, 2 runs (245 atoms): 7 to 15 s each on one shared H100.", "r²SCAN single point with a search for lower states in our DFT code (245 atoms): 13 s on one H100.", "HSE06 relaxation in our DFT code (245 atoms): 22 s on one H200.", "HSE06 single point with a search for lower states in our DFT code (245 atoms): 39 s on one H200.", "HSE06 relaxation in our DFT code, 4 runs (245 to 490 atoms): 17 to 36 s each on one H100.", "HSE06 single point with a search for lower states in our DFT code (245 atoms): 36 s on one H100.", "HISS single point with a search for lower states in our DFT code (245 atoms): 51 s on one H100.", "HISS single point with a search for lower states in our DFT code (245 atoms): 61 s on one H200.", "TASK single point with a search for lower states in our DFT code (245 atoms): 13 s on one H100.", "TASK single point with a search for lower states in our DFT code (245 atoms): 119 s on 16 vCPUs (AMD EPYC)."]}